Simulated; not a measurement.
{"formula": "MgNiGa2", "space_group": "Cmcm", "property": "electron–phonon coupling and superconductivity", "method": {"name": "Harmonic phonons and their coupling to the electrons by linear response in r²SCAN, without spin–orbit coupling, and then the isotropic Eliashberg equations, with an assumed μ* of 0.13, the conventional value (arXiv:cond-mat/9604124), which we take at the phonons' root mean square energy", "program": "dft", "known_error": "In our tests on 39 superconductors it gave 0.3 to 5.5 times the measured transition temperature, and typically 1.3 times, on 20 its λ was typically 1.5 times the value inferred from experiment, and a few metals that hardly superconduct, or don't, got transitions of up to 12 K."}, "notes": ["The mesh of phonons stands for a supercell 11 Å wide. The electrons' smearing of 0.4 eV, with which the phonons were calculated, can hide a weak charge-density wave. For the sums over the Fermi surface, the phonons and their coupling were interpolated onto a much denser mesh.", "With an eighth of the points on the mesh for the Fermi surface, λ comes out within 1%. The full mesh's density of states is within 3% of the converged one. The phonons' own mesh wasn't refined. At q = (0, 0, 0.5), q = (0, 1, 0.5) and q = (0.5, 0.5, 0) in the reciprocal axes of the cell that is given, where a distortion would double the primitive cell, the phonons are merely interpolated, so an instability there could be missed.", "A transition temperature of zero means that none was found down to 0.1 K."], "structure": {"cell": {"a": 3.886, "b": 9.1, "c": 6.897}, "sites": [["Mg", "4c", 0, 0.0661, 0.25], ["Ni", "4c", 0, 0.7818, 0.25], ["Ga", "8f", 0, 0.3545, 0.0544]], "relaxed_in": "r²SCAN", "starting_structure": "a calculated one from the Alexandria database"}, "values": {"electron_phonon_coupling_lambda": 0.34, "lambda_by_the_element_that_moves": {"Mg": 0.07, "Ni": 0.08, "Ga": 0.2}, "three_lowest_branches_share_of_lambda_percent": 26, "most_strongly_coupled_share_of_the_zone_that_gives_half_of_lambda_percent": 45, "superconducting_temperature_K": 0.0, "superconducting_temperature_at_other_mu_star_K": {"0.10": 0.25, "0.16": 0}, "superconducting_temperature_anisotropic_K": 0.0, "sommerfeld_coefficient_with_phonon_enhancement_mJ_per_K2_per_mol_of_formula_units": 4.2, "states_of_both_spins_at_fermi_level_per_eV_per_atom": 0.33, "plasma_energy_eV": 6.0, "root_mean_square_fermi_speed_1e6_m_per_s": 0.8, "coupling_weighted_logarithmic_mean_phonon_energy_meV": 16, "coupling_weighted_root_mean_square_phonon_energy_meV": 19, "lambda_times_mean_square_phonon_energy_meV2": 120, "phonon_energy_below_which_half_of_lambda_lies_meV": 17, "highest_phonon_energy_meV": 35}, "ground_state": {"method": "r²SCAN", "program": "dft", "energy_above_hull_meV_per_atom": 0, "magnetic_order": "none"}, "run_times": {"this_property": ["r²SCAN single point, 2 runs (8 atoms): 7 s (80 k-points) and 22 s (800 k-points) on 4 vCPUs (Intel Xeon).", "r²SCAN relaxation (8 atoms, 288 k-points, 2 steps): 7 s on 16 vCPUs (Intel Xeon).", "r²SCAN DFPT electron–phonon coupling with its ground state, Boltzmann resistivity and Eliashberg equations (8 atoms, 324 k-points, 12-point q-mesh, 6,144-point fine k- and q-mesh): 85 min on 60 vCPUs (Intel Xeon).", "Together these used 85 vCPU-hours."]}}